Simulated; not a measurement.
{"series": "O in place of S at the dislocations of ZnS", "what_changes": "the dislocation", "about": "These values are gathered from the members' own records, and the series may have further members that aren't given here. A pair of members is compared in the methods that have both. The methods disagree on it if two put it in opposite orders, each by more than any stated margin, and it's otherwise too close to tell if one is within that margin. Signs are counted likewise. A percentage is null where the mean size is within the margin. Agreement between methods doesn't show that they're right.", "quantities": [{"quantity": "the binding energy at the best place found, with the Fermi level at mid-gap unless a note says otherwise, in eV (positive for attraction)", "methods_and_checks": ["Plane-wave PAW DFT, on periodic arrays of dislocations 1 to 4 nm apart. r²SCAN relaxed the structures, and the other methods are single points. This kind of calculation missed its small check against measurements. In Si, r²SCAN binds neutral O 44% and neutral B 90% more strongly than measured, and neutral Au 53% more weakly, though measurements average over sites. A weaker check of sites, mostly against images of nitride alloys, passed with 9 of 10: in eight cases in GaN, AlN and diamond (four from one experiment) r²SCAN puts the solute on the observed side of the core, as its size alone would, and in GaN it picks the dislocation that gathers more Al, but not the one that gathers more Mg. Binding energies in other hosts, and the charge levels, are unchecked."], "members": [{"member": "30° Shockley partial (S core)", "r²SCAN": 0.73, "HSE06": 0.71, "dielectric-dependent r²SCAN hybrid": 0.75}, {"member": "30° Shockley partial (Zn core)", "r²SCAN": 0.32, "HSE06": 0.31, "dielectric-dependent r²SCAN hybrid": 0.33}, {"member": "perfect screw dislocation (shuffle set)", "note": "Its record lists doubts.", "r²SCAN": 0.54, "HSE06": 0.34, "dielectric-dependent r²SCAN hybrid": 0.5}], "agreement": {"margin": 0.03, "all methods": {"on_each_member's_sign": {"agree": 3, "disagree": 0}, "on_each_pair's_order": {"agree": 2, "disagree": 0, "too_close_to_tell": 1}}, "HSE06 against r²SCAN": {"on_each_member's_sign": {"agree": 3, "disagree": 0}, "on_each_pair's_order": {"agree": 2, "disagree": 0, "too_close_to_tell": 1}, "mean_difference": -0.0767, "mean_absolute_difference_as_percent_of_the_mean_size": 14.5, "mean_absolute_difference_in_changes_between_members_as_percent_of_their_mean_size": 46.3}, "dielectric-dependent r²SCAN hybrid against r²SCAN": {"on_each_member's_sign": {"agree": 3, "disagree": 0}, "on_each_pair's_order": {"agree": 3, "disagree": 0}, "mean_difference": -0.00333, "mean_absolute_difference_as_percent_of_the_mean_size": 4.4, "mean_absolute_difference_in_changes_between_members_as_percent_of_their_mean_size": 14.6}}}]}